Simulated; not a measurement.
{"formula": "Zr2TeS3", "space_group": "C2/m", "property": "infrared spectrum", "method": {"name": "r²SCAN+rVV10, from the harmonic vibrations at Γ and the Born charges, with the response to a field in r²SCAN", "program": "dft", "known_error": "In our tests of r²SCAN on 200 measured infrared and Raman lines of 41 crystals, half of the frequencies were within 1.6% and nine in ten within 7%, soft ones worst, but no intensity was compared with a measurement."}, "notes": ["By symmetry, the optical modes are 12Ag + 6Bg, seen in Raman spectra alone; and 5Au + 10Bu, seen in infrared spectra alone.", "Only a few kinds of bond are examined in naming a mode's motion, so it may also stretch others.", "The lines are at their harmonic, transverse frequencies. Stability away from Γ wasn't calculated. Intensities are areas, averaged over directions and for a mole of the formula as it's written. A relative one has the largest as 100, and is null where symmetry forbids the line. Brackets give the direction of the field that is absorbed. Only the main shares of the kinetic energy are given.", "The values leave out spin–orbit coupling."], "caution": "Some of these results are doubtful; see the notes after them.", "structure": {"cell": {"a": 14.169, "b": 3.753, "c": 12.967, "beta": 117.4}, "sites": [["Zr", "4i", 0.2526, 0, 0.1232], ["Zr", "4i", 0.2458, 0, 0.6203], ["Te", "4i", 0.1009, 0, 0.2159], ["S", "4i", 0.139, 0, 0.7347], ["S", "4i", 0.3622, 0, 0.5125], ["S", "4i", 0.3618, 0, 0.014]], "relaxed_in": "r²SCAN+rVV10", "starting_structure": "a calculated one from the Alexandria database"}, "values": {"infrared_active_lines": 15, "strongest_line_cm-1": null}, "ground_state": {"method": "r²SCAN+rVV10", "program": "dft", "energy_above_hull_meV_per_atom": 12, "magnetic_order": "none"}, "notes_on_the_results": {"notes": ["In r²SCAN+rVV10 the least direct gap is only 0.27 eV, under our limit of 0.3 eV, below which the response to a field may not be converged. So the spectrum's numbers are only as calculated, and none but the number of lines counts as a value.", "The second strongest line, at 173 cm⁻¹, is 100% as strong as the strongest, so a small error could make them change places.", "The Born charges, as means over directions and each element's atoms, are 5.25 for Zr, −2.23 for Te and −2.76 for S. A line's dipole needn't follow from the mean Born charges, since their principal values run from 1.37 to 7.94 for Zr, from −3.42 to −0.33 for Te and from −4.09 to −0.77 for S.", "The remaining notes are on the crystal's structure and ground state.", "In r²SCAN+rVV10, a gap as narrow as this crystal's is often half the real one, or less."]}, "run_times": {"this_property": ["r²SCAN+rVV10 finite-difference Γ-point phonons with their ground state (12 atoms, 144 k-points): 4.6 min on 16 vCPUs (Intel Xeon).", "r²SCAN DFPT permittivity and Born charges with their ground state (12 atoms, 144 k-points, 972-point k-mesh for the density and further k-points of its own for the field's response): 5.8 min on 16 vCPUs (AMD EPYC).", "Together these used 2.8 vCPU-hours."]}}